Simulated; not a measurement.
{"formula": "Ti2SiN", "space_group": "P6_3/mmc", "property": "plasma frequency and Fermi velocity", "method": {"name": "r²SCAN", "program": "The DFT code and BoltzTraP2 26.3.1", "known_error": "In our tests on 28 metals, its plasma frequencies missed the measured ones by 13% in the median and were mostly too high, most of all in the magnets Fe and FeSn, at 1.7 and 2.6 times the measured."}, "notes": ["BoltzTraP2 interpolated the bands from 480 irreducible k-points. The sums over the Fermi surface are at 300 K, without spin–orbit coupling. The plasma frequency is Drude's, unscreened. All electrons are taken to have one mean free path λ, which isn't calculated. Correlations that make electrons heavier are left out."], "structure": {"cell": {"a": 2.971, "c": 12.799}, "sites": [["Ti", "4f", "1/3", "2/3", 0.5927], ["Si", "2c", "1/3", "2/3", 0.25], ["N", "2a", 0, 0, 0]], "relaxed_in": "r²SCAN", "starting_structure": "a calculated one, made by putting other elements into a structure from the Materials Project or the Crystallography Open Database and relaxing it with the learned potential PET-OMat"}, "values": {"plasma_frequency_eV": 4.93, "rms_fermi_velocity_1e5_m_per_s": 6.01, "resistivity_times_mean_free_path_1e-16_ohm_m2": 13.0, "lowest_plasma_frequency_eV": 2.71, "highest_plasma_frequency_eV": 5.72, "resistivity_times_mean_free_path_along_best_axis_1e-16_ohm_m2": 9.75, "resistivity_times_mean_free_path_along_worst_axis_1e-16_ohm_m2": 39.4}, "ground_state": {"method": "r²SCAN", "program": "dft", "energy_above_hull_meV_per_atom": 59, "magnetic_order": "none"}, "notes_on_the_results": {"notes": ["The plasma frequency is 5.72 eV in the ab plane and 2.71 along c, with a root mean square of 4.93.", "The resistivity times λ is 9.75 × 10⁻¹⁶ Ω m² in the ab plane and 39.4 along c, with a harmonic mean of 13.0."]}, "run_times": {"this_property": ["r²SCAN single point with band energies, 2 runs (8 atoms, 507 k-points): 13 s (bands at 208 k-points) and 15 s (bands at 90 k-points) on 4 vCPUs.", "r²SCAN single point with band energies, 3 runs (8 atoms, 507 k-points): from 6 s to 8 s (both of those: bands at 320 k-points) on 16 vCPUs (AMD EPYC), summing to 22 s.", "BoltzTraP2, band interpolation and Boltzmann transport, 3 runs (8 atoms, 7 bands): from 9 s (90 irreducible k-points) to 11 s (480 irreducible k-points) on 4 vCPUs (AMD EPYC), summing to 29 s.", "Together these used 9.7 vCPU-minutes."]}}